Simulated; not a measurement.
{"formula": "SrPd3Bi3", "space_group": "P6_3/m", "property": "Bader charges", "method": {"name": "r²SCAN+rVV10, with Bader's analysis of the density", "program": "our DFT code", "known_error": "In our tests on over 100 crystals, our DFT code's and VASP's mean charges of an element differed by 0.01 e in the median, and by about 0.3 e at most, in perchlorates, where our DFT code's match a calculation with all the electrons."}, "notes": ["A Bader charge is not an oxidation state: in a salt it's usually smaller, and in an alloy it also counts how the atoms share the space.", "Our own script averages the atoms' charges, and gives any maximum of the density on a bond between two like atoms of a non-metal or metalloid to those atoms.", "Electrons between the atoms, as in an electride, count as an atom's unless the density has a maximum there.", "The values leave out spin–orbit coupling."], "structure": {"cell": {"a": 9.22, "c": 4.75}, "sites": [["Sr", "2c", "1/3", "2/3", 0.25], ["Pd", "6h", 0.4538, 0.062, 0.25], ["Bi", "6h", 0.2999, 0.262, 0.25]], "relaxed_in": "r²SCAN+rVV10", "starting_structure": "a calculated one from the Alexandria database"}, "values": {"mean_charges_e": {"Sr": 1.4, "Pd": -0.65, "Bi": 0.18}, "mean_basin_volumes_Å3": {"Sr": 18.5, "Pd": 22.3, "Bi": 29.8}}, "ground_state": {"method": "r²SCAN+rVV10", "program": "our DFT code", "energy_above_hull_meV_per_atom": 79, "magnetic_order": "none"}, "run_times": {"this_property": ["Our DFT code, r²SCAN+rVV10 single point with Bader charges (14 atoms, 396 k-points): 25 s on 16 vCPUs (Intel Xeon)."]}}